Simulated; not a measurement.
{"formula": "CsLaP4O12", "space_group": "P2_1", "property": "formation and cohesive energy", "units": {"formation energy": "eV per atom", "cohesive energy": "eV per atom"}, "notes": ["The measured volume is a single paper's, mostly at room temperature, and other papers' can differ from it by 1 or 2%.", "These energies are for 0 K, without zero-point motion, and without spin–orbit coupling unless their method names it.", "The starting structure is a measured one from the Crystallography Open Database, with 36 atoms in the primitive cell.", "A method without structure_from relaxed the crystal itself. Its time sums all of its runs on this crystal, with any search of magnetic orders. A method with structure_from starts from that ground state, whose runs its time leaves out, and so does one with relaxed_again_from, which then relaxes the crystal by its own method. Runs on elements and free atoms, which many crystals share, are mostly left out too. Machines differ, so like runs' times can differ severalfold. K-points are counted before symmetry."], "calculated": {"the local density approximation": [{"method": "LDA", "program": "our DFT code", "notes": ["Its PAW files were made for PBE, and in tests two programs' LDA formation energies typically differed by 0.01 eV per atom, and by 0.02 in oxides."], "values": {"formation energy": -2.781}, "volume_above_measured_percent": -2.8, "vCPU_hours": 0.44, "longest_run": "Our DFT code, LDA single point (36 atoms, 20 k-points, spin-polarised): 67 s on 4 vCPUs (AMD EPYC)"}], "GGAs": [{"method": "BLYP", "program": "our DFT code", "values": {"formation energy": -2.481}, "volume_above_measured_percent": 7.7, "vCPU_hours": 0.42, "longest_run": "Our DFT code, BLYP single point (36 atoms, 16 k-points, spin-polarised): 52 s on 4 vCPUs (AMD EPYC)"}, {"method": "PBE", "program": "VASP 6.6.1", "values": {"formation energy": -2.468}, "volume_above_measured_percent": 4.6}, {"method": "PBE", "program": "our DFT code", "values": {"formation energy": -2.46}, "volume_above_measured_percent": 4.8, "vCPU_hours": 0.53, "longest_run": "Our DFT code, PBE single point (36 atoms, 16 k-points, spin-polarised): 52 s on 4 vCPUs (AMD EPYC)"}, {"method": "PBEsol", "program": "our DFT code", "values": {"formation energy": -2.539}, "volume_above_measured_percent": 1.2, "vCPU_hours": 0.66, "longest_run": "Our DFT code, PBEsol single point with band energies (36 atoms, 16 k-points, bands at 69 k-points): 73 s on 16 vCPUs (Intel Xeon)"}, {"method": "PBEsol", "program": "VASP 6.6.1", "values": {"formation energy": -2.547}, "volume_above_measured_percent": 1.1}, {"method": "revPBE", "program": "our DFT code", "values": {"formation energy": -2.327}, "volume_above_measured_percent": 8.0, "vCPU_hours": 0.58, "longest_run": "Our DFT code, revPBE single point (36 atoms, 16 k-points, spin-polarised): 54 s on 4 vCPUs (AMD EPYC)"}, {"method": "RPBE", "program": "our DFT code", "values": {"formation energy": -2.32}, "volume_above_measured_percent": 8.7, "vCPU_hours": 0.68, "longest_run": "Our DFT code, RPBE relaxation (36 atoms, 16 k-points, 10 steps): 69 s on 16 vCPUs (Intel Xeon)"}], "GGAs with dispersion forces": [{"method": "BEEF-vdW", "program": "VASP 6.6.1", "values": {"formation energy": -2.466}, "volume_above_measured_percent": 4.8}, {"method": "optB86b-vdW", "program": "VASP 6.6.1", "values": {"formation energy": -2.559}, "volume_above_measured_percent": 0.7}, {"method": "optB88-vdW", "program": "VASP 6.6.1", "values": {"formation energy": -2.596}, "volume_above_measured_percent": 1.2}, {"method": "PBE+D3", "program": "our DFT code", "values": {"formation energy": -2.488}, "volume_above_measured_percent": 1.8, "vCPU_hours": 0.48, "longest_run": "Our DFT code, PBE+D3 single point (36 atoms, 16 k-points, spin-polarised): 59 s on 4 vCPUs (AMD EPYC)"}, {"method": "rev-vdW-DF2", "program": "VASP 6.6.1", "values": {"formation energy": -2.546}, "volume_above_measured_percent": 1.2}, {"method": "revPBE+D3", "program": "our DFT code", "values": {"formation energy": -2.38}, "volume_above_measured_percent": 2.4, "vCPU_hours": 0.55, "longest_run": "Our DFT code, revPBE+D3 single point (36 atoms, 16 k-points, spin-polarised): 53 s on 4 vCPUs (AMD EPYC)"}, {"method": "rVV10", "program": "VASP 6.6.1", "values": {"formation energy": -2.523}, "volume_above_measured_percent": 2.1}, {"method": "vdW-DF-cx", "program": "VASP 6.6.1", "values": {"formation energy": -2.524}, "volume_above_measured_percent": 0.9}, {"method": "vdW-DF2", "program": "VASP 6.6.1", "values": {"formation energy": -2.536}, "volume_above_measured_percent": 6.0}, {"method": "vdW-DF3-opt2", "program": "VASP 6.6.1", "values": {"formation energy": -2.575}, "volume_above_measured_percent": 0.7}], "meta-GGAs": [{"method": "LAK", "program": "VASP 6.6.1", "values": {"formation energy": -2.685}, "volume_above_measured_percent": 1.5, "notes_on_the_results": {"notes": ["Its formation energy is from bcc Cs (space group Im-3m), double hcp La (space group P6_3/mmc, antiferromagnetic in LAK, unlike the real metal), black P (space group Cmce; measured enthalpies usually start from red P or else from white P, which lies higher) and O₂ molecules."]}}, {"method": "MS2", "program": "VASP 6.6.1", "values": {"formation energy": -2.539}, "volume_above_measured_percent": 1.2}, {"method": "revTPSS", "program": "VASP 6.6.1", "notes": ["In our tests this functional took one or more elements, which it isn't run on, to energies that seem too low by over 0.1 eV per atom. A compound could do the same."], "values": {"formation energy": -2.486}, "volume_above_measured_percent": 3.5}, {"method": "r²SCAN", "program": "our DFT code", "values": {"formation energy": -2.669, "cohesive energy": 5.57}, "volume_above_measured_percent": 1.8, "vCPU_hours": 0.75, "longest_run": "Our DFT code, r²SCAN single point with band energies (36 atoms, 16 k-points, bands at 61 k-points): 47 s on 16 vCPUs (AMD EPYC)"}, {"method": "r²SCAN", "program": "VASP 6.6.1", "values": {"formation energy": -2.672, "cohesive energy": 5.55}, "volume_above_measured_percent": 1.6}, {"method": "r²SCAN", "program": "ABINIT 10.8.3", "notes": ["With this program's PAW files, the formation energies of some oxides, nitrides and fluorides lay 0.04 to 0.07 eV per atom from another program's in tests."], "values": {"formation energy": -2.63}, "volume_above_measured_percent": 2.2}, {"method": "r²SCAN+D3", "program": "our DFT code", "values": {"formation energy": -2.686}, "volume_above_measured_percent": 0.2, "vCPU_hours": 0.62, "longest_run": "Our DFT code, r²SCAN+D3 single point (36 atoms, 60 k-points): 44 s on 16 vCPUs (Intel Xeon)"}, {"method": "r²SCAN+D4", "program": "our DFT code", "values": {"formation energy": -2.694}, "volume_above_measured_percent": 0.4, "vCPU_hours": 0.53, "longest_run": "Our DFT code, r²SCAN+D4 single point (36 atoms, 60 k-points): 34 s on 16 vCPUs (Intel Xeon)"}, {"method": "r²SCAN+rVV10", "program": "our DFT code", "values": {"formation energy": -2.699, "cohesive energy": 5.66}, "volume_above_measured_percent": -0.2, "vCPU_hours": 0.52, "longest_run": "Our DFT code, r²SCAN+rVV10 single point (36 atoms, 60 k-points): 30 s on 16 vCPUs (AMD EPYC)"}, {"method": "SCAN", "program": "VASP 6.6.1", "values": {"formation energy": -2.706}, "volume_above_measured_percent": 0.7}], "hybrid functionals": [{"method": "B3LYP", "program": "our DFT code", "values": {"formation energy": -2.649}, "volume_above_measured_percent": 4.8, "vCPU_hours": 2.1, "longest_run": "Our DFT code, r²SCAN single point with band energies (36 atoms, 16 k-points, bands at 70 k-points): 2.8 min on 16 vCPUs (Intel Xeon)"}, {"method": "HSE06", "program": "our DFT code", "values": {"formation energy": -2.595}, "volume_above_measured_percent": 2.4, "vCPU_hours": 1.3, "longest_run": "Our DFT code, HSE06 relaxation (36 atoms, 6 k-points, 8 steps): 67 s on 16 vCPUs (AMD EPYC)"}, {"method": "HSE06", "program": "VASP 6.6.1", "values": {"formation energy": -2.6}, "volume_above_measured_percent": 2.1}, {"method": "HSE06+D3", "program": "our DFT code", "values": {"formation energy": -2.62}, "volume_above_measured_percent": -1.0, "vCPU_hours": 1.2, "longest_run": "Our DFT code, HSE06+D3 relaxation (36 atoms, 6 k-points, 7 steps): 66 s on 16 vCPUs (AMD EPYC)"}, {"method": "HSEsol", "program": "our DFT code", "values": {"formation energy": -2.667}, "volume_above_measured_percent": 0.0, "vCPU_hours": 7.4, "longest_run": "Our DFT code, HSEsol relaxation (36 atoms, 6 k-points, 12 steps): 22 min on 16 vCPUs (Intel Xeon)"}, {"method": "PBE0", "program": "our DFT code", "values": {"formation energy": -2.605}, "volume_above_measured_percent": 2.4, "vCPU_hours": 1.6, "longest_run": "Our DFT code, r²SCAN single point with band energies (36 atoms, 16 k-points, bands at 38 k-points): 1.8 min on 16 vCPUs (Intel Xeon)"}, {"method": "r²SCAN0", "program": "our DFT code", "values": {"formation energy": -2.744}, "volume_above_measured_percent": 0.7, "vCPU_hours": 1.2, "longest_run": "Our DFT code, r²SCAN0 relaxation (36 atoms, 6 k-points, 10 steps): 70 s on 16 vCPUs (AMD EPYC)"}, {"method": "r²SCANh", "program": "our DFT code", "values": {"formation energy": -2.701}, "volume_above_measured_percent": 1.3, "vCPU_hours": 1.3, "longest_run": "Our DFT code, r²SCANh relaxation (36 atoms, 6 k-points, 8 steps): 54 s on 16 vCPUs (AMD EPYC)"}]}, "without_a_value": [{"methods": ["AM05 in VASP"], "why": "It gave no result. The electrons did not reach self-consistency."}, {"methods": ["r²SCAN-L in VASP"], "why": "Our set-up doesn't run it."}, {"methods": ["OFR2 in VASP"], "why": "Our set-up doesn't run it."}], "notes_on_the_results": {"notes_on_several_methods": [{"methods": ["LDA", "BLYP", "PBE", "PBEsol", "revPBE", "RPBE", "BEEF-vdW", "optB86b-vdW", "optB88-vdW", "PBE+D3", "rev-vdW-DF2", "revPBE+D3", "rVV10", "vdW-DF-cx", "vdW-DF2", "vdW-DF3-opt2", "MS2", "revTPSS", "r²SCAN", "r²SCAN+D3", "r²SCAN+D4", "r²SCAN+rVV10", "SCAN", "B3LYP", "HSE06", "HSE06+D3", "HSEsol", "PBE0", "r²SCAN0", "r²SCANh"], "note": "Its formation energy is from bcc Cs (space group Im-3m), double hcp La (space group P6_3/mmc), black P (space group Cmce; measured enthalpies usually start from red P or else from white P, which lies higher) and O₂ molecules."}]}}